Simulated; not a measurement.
{"formula": "CsSnMoF6", "space_group": "Imma", "property": "band gap", "method": {"name": "HSE06, without phonons or spin–orbit coupling", "program": "dft", "known_error": "In our one test on a magnet of a 4d or 5d metal HSE06's gap was about 2 eV wider than the measured one, and in 44 magnetic insulators of 3d metals it missed by 0.7 eV on average."}, "notes": ["Whether the gap is direct is judged in the zone of the magnetic cell, which is twice as large as the crystal's primitive cell and folds its bands.", "Excitations within a partly filled d shell can absorb light far below this gap.", "Spin–orbit coupling, which is left out, may change this gap.", "An atomic sphere holds only a third to three quarters of a 4d or 5d ion's spin.", "The remaining notes are on the crystal's structure and ground state.", "The gap in r²SCAN+U may be too narrow, but a U on Mo or W can also open a gap in a crystal that is really a metal.", "r²SCAN+U can choose the wrong magnetic order, or give one to a crystal that really has none."], "caution": "The crystal's structure or ground state is in some doubt; see the notes after the results.", "structure": {"cell": {"a": 8.08, "b": 7.815, "c": 10.868}, "sites": [["Cs", "4e", 0, 0.25, 0.6508], ["Sn", "4c", 0.25, 0.25, 0.25], ["Mo", "4a", 0, 0, 0], ["F", "4e", 0, 0.25, 0.3553], ["F", "4e", 0, 0.25, 1.0614], ["F", "16j", 0.1787, -0.0211, 0.1333]], "relaxed_in": "r²SCAN+U (U = 2.7 eV on Mo)", "starting_structure": "a calculated one from the Alexandria database"}, "values": {"band_gap_eV": 3.39, "gap_type": "indirect, but nearly direct", "least_direct_gap_eV": 3.4, "band_gap_with_spin_orbit_eV": null, "sizes_of_the_largest_moments_within_atomic_spheres_μB": {"Mo": 1.72}}, "ground_state": {"method": "r²SCAN+U", "program": "dft", "energy_above_hull_meV_per_atom": 58, "band_gap_eV": 3.14, "band_gap_with_spin_orbit_eV": 3.11, "magnetic_order": "antiferromagnetic"}, "notes_on_the_results": {"notes": ["HSE06 with spin–orbit coupling isn't set up here for magnets. The change that the coupling makes in r²SCAN+U would leave a gap of 3.36 eV, but what it does to this partly filled shell there needn't hold in HSE06.", "The remaining notes are on the crystal's structure and ground state.", "The crystal's relaxation moved far from the starting structure."]}, "run_times": {"this_property": ["HSE06 single point with band energies (36 atoms, 8 k-points, bands at 4 k-points, spin-polarised): 79 s on 16 vCPUs (Intel Xeon).", "PBEsol+U single point (36 atoms, 4 k-points, spin-polarised): 21 s on 4 vCPUs (Intel Xeon).", "HSE06 single point (36 atoms, 8 k-points, spin-polarised): 35 s on 16 vCPUs (Intel Xeon).", "Together these used 32 vCPU-minutes."]}}